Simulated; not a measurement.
{"formula": "MgPtCu2", "space_group": "I-4m2", "property": "electric field gradients and quadrupole couplings", "method": {"name": "r²SCAN", "program": "dft", "known_error": "These runs use's own PAW data, which differ from the ground state's."}, "notes": ["The gradients are for atoms at rest. Vzz is the tensor's principal value of largest size. A coupling is the size of eQVzz/h, for the isotope's tabulated quadrupole moment Q (Stone, IAEA, INDC(NDS)-0833, 2021). A site's number counts its element's sites in the structure's order.", "Spin–orbit coupling is left out, which can move the gradients at and beside Pt. In our tests it moved some heavy elements' by next to nothing, and Bi's in Bi₂Se₃ by over half.", "At Mg, Cu1 and Cu2, a coarser mesh of k-points may change the gradient by up to a quarter, or by 0.04 × 10²¹ V/m² where it is small.", "We haven't compared a gradient at Pt with measurement, so the known error doesn't cover it."], "values": {"sites": {"Mg": {"Vzz_1e21_V_per_m2": -0.65, "asymmetry": 0.0, "isotope": "25Mg", "quadrupole_coupling_size_MHz": 3.11, "highest_NQR_line_MHz": 0.934}, "Pt": {"Vzz_1e21_V_per_m2": 8.57, "asymmetry": 0.0, "Vzz_axis": "along c"}, "Cu1": {"Vzz_1e21_V_per_m2": -3.14, "asymmetry": 0.0, "isotope": "63Cu", "quadrupole_coupling_size_MHz": 16.7, "highest_NQR_line_MHz": 8.36}, "Cu2": {"Vzz_1e21_V_per_m2": 4.53, "asymmetry": 0.0, "isotope": "63Cu", "quadrupole_coupling_size_MHz": 24.1, "highest_NQR_line_MHz": 12.0}}}, "structure": {"cell": {"a": 3.812, "c": 7.522}, "sites": [["Mg", "2a", 0, 0, 0], ["Pt", "2c", 0, 0.5, 0.25], ["Cu", "2b", 0, 0, 0.5], ["Cu", "2d", 0, 0.5, 0.75]], "relaxed_in": "r²SCAN", "starting_structure": "a calculated one from the Alexandria database"}, "ground_state": {"method": "r²SCAN", "program": "dft", "energy_above_hull_meV_per_atom": 89, "magnetic_order": "none"}, "notes_on_the_results": {"notes": ["By Löwdin's projections in the DFT code, Pt's d orbitals hold 9.39 electrons, and dxy + dx²−y² − (dxz + dyz)/2 − dz² is −0.01, with z along the axis of Vzz. These counts move charge from anions to cations, so they compare only between sites with like neighbours, and to about 0.03 electron. A positive imbalance makes Vzz more positive, but uneven p orbitals, which aren't counted, often outweigh it.", "The gradient at Pt is what is left of large parts that cancel."]}, "run_times": {"this_property": ["r²SCAN single point with electric field gradients (4 atoms, 18,000 k-points): 1.7 min on 4 vCPUs (Intel Xeon).", "r²SCAN single point with electric field gradients on a coarser k-mesh as a check (4 atoms, 7,776 k-points): 40 s on 4 vCPUs (Intel Xeon).", "r²SCAN single point (4 atoms, 3,888 k-points): 56 s on 4 vCPUs (Intel Xeon).", "Together these used 13 vCPU-minutes."]}}